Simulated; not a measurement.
{"subject": "A step of wet etching: the Si–O bond of Si(OSiH₃)(OH)F–OSiH₃, attacked in water by water, helped by H₃PO₄, with 3 further water molecules", "context": "The cluster is a free molecule that stands for one site of SiO₂, with no lattice to hold it. The etchant is met in hot phosphoric acid. Clusters and etchants are crossed systematically, so this needn't be a workable etch, and one step's rate isn't a film's etch rate.", "cluster_smiles": "O[Si:1](F)(O[SiH3])[O:2][SiH3]", "etchant_smiles": "[OH2:3].OP(O)(O)=O", "numbered_atoms": "1 is the centre, 2 leaves it, and 3 or an atom like it attacks. Protons on N, O, S and halogens are free to move, so the names are of the starting forms.", "total_charge": 0, "method": {"search": "A learned potential (OrbMol-v2), with a correction for the solvent that we fitted to DFT, searched at random for the complexes, intermediates and saddles, with protons passing directly or by way of the other molecules. It kept only paths on which the named etchant breaks the named bond, though a water may bind the centre too, and which leave the cluster's other bonds whole. So an attack by another of the molecules, on another bond or on a capping group may be faster. Most of that search ran on a quicker network that we taught to copy the potential, which then refined the lowest. All structures are closed shells, so no path by way of radicals, or of the solid's own electrons and holes, was searched.", "structures_and_vibrations": "B3LYP-D4 in PySCF, in a C-PCM continuum of water with SMD's radii (but at least 2 Å for metals), then converged the lowest candidates, followed each saddle downhill to both its ends by relaxations in short steps, and gave the vibrations, by differences of its forces. Its basis is def2-SVP on H to F, and def2-TZVP on heavier atoms without the main groups' f functions, with diffuse functions on N, chalcogens and halogens. Every structure, vibration and energy here is from DFT or beyond. ", "energies": "Final energies are single points by PySCF, in the def2-TZVPD basis with density fitting, in SMD's continuum of water at 25 °C, with SMD18's radii for Br and I and at least 2 Å for each metal. Elements past Kr have def2's scalar-relativistic core potentials, and there is no other relativity, no spin–orbit coupling and no counterpoise correction. The second continuum is C-PCM, with 1.2 times the van der Waals radii (1.32 Å for H, and at least 2.4 Å for metals) and no surface tensions. The values in a vacuum are on the same structures. There most ions with two or more negative charges don't bind their last electrons, which only the basis holds in. CCSD(T) is a composite estimate of its basis limit in a vacuum, with ωB97M-V's solvation energy added: Hartree–Fock in quadruple zeta, MP2's correlation extrapolated from triple and quadruple zeta (both by PySCF), and Psi4's DLPNO-CCSD(T) less its local MP2 in triple zeta, with its normal cut-offs, but for a tight one on pairs and looser ones on triples. The bases are jun-cc-pV(n+d)Z for H, B to F and Al to Cl, cc-pwCVnZ for the d block, and aug-cc-pwCVnZ less its highest diffuse shell for the heavier p block, with core potentials from Cu on. The d block's outer cores and the heavier p block's d shells are correlated, and other cores are frozen. On 14 small reactions of ours, the local approximation was 0.014 eV (0.6% of their mean size) from canonical CCSD(T) on average, and at most 0.04 eV (3%), and bound every complex a little too weakly.", "charges_and_bond_orders": "Charges, Wiberg's bond orders (both in intrinsic atomic orbitals) and frontier levels are ωB97M-V's in SMD. Atoms are numbered by their lines in that point's own structure, and angles are in degrees.", "free_energies": "A free energy adds to each method's energy the zero-point and thermal terms of a rigid rotor and harmonic oscillator, with Grimme's free-rotor entropy for soft modes, at 1 mol/L. Each state is the lowest arrangement that was found for it, with no symmetry number or entropy of conformers, so values are for one bond. Changes of conformer and of hydrogen bonds, the moves of protons away from an intermediate's centre or within the reactants' and products' complexes, and a metal's uptake of water are all taken to be fast.", "barriers_and_rates": "The barrier is the largest rise in free energy along the path, from the separate reactants, their complex, or any intermediate that is reached before that rise's top. B3LYP-D4, with estimated thermal terms, judges which minima off the path are so reached. But where such a minimum seemed deep enough to raise the barrier, and its way in lay within about 30 kJ/mol of that top, ωB97M-V at 25 °C settles it for all methods. Every method's barrier is along the path that is lowest by ωB97M-V, which needn't be its own lowest. Rates are Eyring's, with no tunnelling or recrossing. The continuum is that of pure water at 25 °C at every temperature, which is a rough stand-in for a hot or concentrated bath, and its own entropy is counted in the energy. Bringing molecules together costs a gas's entropy here, so a barrier from the separate reactants probably grows too fast with temperature, by roughly 15 kJ/mol in 100 K, and these rates give no reliable activation energy."}, "known_errors": "These calculations missed their check against measurements, in every method. On 31 measured rates of molecules in water, ωB97M-V's barriers are 13 kJ/mol (17%) off on average, which is over a hundredfold in rate. It orders 49 of 53 clearly different pairs of molecules' rates rightly, but its differences are about as far off as the measured ones are large. Against 19 etch rates of Si, Ge and their compounds, each taken as one site's barrier, it's 27 kJ/mol (30%) off, and orders only 16 of 21 clear pairs rightly, so it doesn't predict selectivities. Its 22 activation energies are 30 kJ/mol (51%) too low on average. No molecule tested an oxidation, fluoride's attack on Si, or any bond of Si or Ge but Si–O, and nothing tested HfO₂, ZrO₂, a low-k film or any III–V compound but AlN. For Si–O bonds, ωB97M-V's barriers are 13 kJ/mol (19%) too high on average for four methylsiloxanes with H₃O⁺ and OH⁻, but 30 (30%) too low against six etch rates of silica. Water's own path also runs in such a bath, so a barrier above water's doesn't mean that this etchant slows the step. In our own tests, three new searches in place of the one, with an earlier and less thorough way of following them up, moved 102 barriers by 4 kJ/mol (6%) on average, 13 of them by over 10, and by at most 26. Converging and vibrating the structures again in a triple-zeta basis on every atom moved 21 smaller cases' barriers by 1.2 kJ/mol (1.4%) on average, and by at most 4. The forces leave out the grid's response. Adding it, on a finer grid, moved 34 structures' free energies by 0.3 kJ/mol on average (0.4% of a typical barrier), and by at most 3.", "separate_reactants": {"about": "The zero of every level is the cluster alone at 1 mol/L, and the etchant together with its waters at 1 mol/L, each in the continuum.", "cluster": {"centre": "Si2", "centre's_charge": 2.02, "centre's_neighbours": [{"atoms": "Si2–O6", "group": "O(Si), which leaves", "length_ang": 1.603, "bond_order": 0.75, "charge": -1.02, "hydrogen_bonds_accepted": 0}, {"atoms": "Si2–O1", "group": "OH", "length_ang": 1.622, "bond_order": 0.77, "charge": -0.91, "hydrogen_bonds_accepted": 0, "angle_from_the_leaving_atom": 109}, {"atoms": "Si2–F3", "group": "F", "length_ang": 1.608, "bond_order": 0.62, "charge": -0.58, "hydrogen_bonds_accepted": 0, "angle_from_the_leaving_atom": 107}, {"atoms": "Si2–O4", "group": "O(Si)", "length_ang": 1.606, "bond_order": 0.75, "charge": -1.02, "hydrogen_bonds_accepted": 0, "angle_from_the_leaving_atom": 113}], "highest_filled_eV": -11.228, "lowest_empty_eV": 0.647}, "etchant_with_its_waters": {"molecules": "H₃PO₄ + 4 H₂O", "highest_filled_eV": -11.133}}, "mechanism": "associative: the centre takes a new group, and the bond breaks afterwards", "lowest_path_found": [{"point": "the reactants' complex", "molecules": "Si₃H₇O₃F + H₃PO₄ + 4 H₂O", "free_energy_at_25_C_kJ_per_mol": {"ωB97M-V": 18.7, "PBE0-D3(BJ)": 15.5, "r²SCAN-D4": 13.8, "LC-ωPBE-D3(BJ)": 17.0, "ωB97M-V in C-PCM": 23.7}, "energy_without_thermal_terms_by_ωB97M-V_kJ_per_mol": -51.4, "centre": "Si2", "centre's_charge": 2.01, "centre's_neighbours": [{"atoms": "Si2–O6", "group": "O(Si), which leaves", "length_ang": 1.605, "bond_order": 0.75, "charge": -1.01, "hydrogen_bonds_accepted": 0}, {"atoms": "Si2–O1", "group": "OH", "length_ang": 1.626, "bond_order": 0.75, "charge": -0.9, "hydrogen_bonds_accepted": 1, "angle_from_the_leaving_atom": 112}, {"atoms": "Si2–F3", "group": "F", "length_ang": 1.608, "bond_order": 0.63, "charge": -0.58, "hydrogen_bonds_accepted": 0, "angle_from_the_leaving_atom": 106}, {"atoms": "Si2–O4", "group": "O(Si)", "length_ang": 1.603, "bond_order": 0.76, "charge": -1.01, "hydrogen_bonds_accepted": 0, "angle_from_the_leaving_atom": 114}]}, {"point": "saddle 1", "what": "Between the two ends of its descents, Si2–O16 forms.", "unstable_mode_per_cm": "135i", "that_mode_mostly_changes": ["Si2–O16"], "free_energy_at_25_C_kJ_per_mol": {"ωB97M-V": 64.5, "PBE0-D3(BJ)": 64.9, "r²SCAN-D4": 59.3, "LC-ωPBE-D3(BJ)": 66.0, "ωB97M-V in C-PCM": 70.5}, "energy_without_thermal_terms_by_ωB97M-V_kJ_per_mol": -11.3, "centre": "Si2", "centre's_charge": 1.97, "centre's_neighbours": [{"atoms": "Si2–O6", "group": "O(Si), which leaves", "length_ang": 1.639, "bond_order": 0.69, "charge": -1.0, "hydrogen_bonds_accepted": 1}, {"atoms": "Si2–O1", "group": "OH", "length_ang": 1.649, "bond_order": 0.72, "charge": -0.85, "hydrogen_bonds_accepted": 1, "angle_from_the_leaving_atom": 116}, {"atoms": "Si2–F3", "group": "F", "length_ang": 1.64, "bond_order": 0.58, "charge": -0.61, "hydrogen_bonds_accepted": 0, "angle_from_the_leaving_atom": 100}, {"atoms": "Si2–O4", "group": "O(Si)", "length_ang": 1.614, "bond_order": 0.75, "charge": -1.01, "hydrogen_bonds_accepted": 0, "angle_from_the_leaving_atom": 117}, {"atoms": "Si2–O16", "group": "OH₂", "length_ang": 2.324, "bond_order": 0.19, "charge": -0.74, "hydrogen_bonds_accepted": 0, "angle_from_the_leaving_atom": 80}]}, {"point": "intermediate 1", "what": "an adduct", "molecules": "Si₃H₉O₄F + H₃PO₄ + 3 H₂O", "free_energy_at_25_C_kJ_per_mol": {"ωB97M-V": 40.6, "PBE0-D3(BJ)": 41.2, "r²SCAN-D4": 35.2, "LC-ωPBE-D3(BJ)": 41.1, "ωB97M-V in C-PCM": 42.6}, "energy_without_thermal_terms_by_ωB97M-V_kJ_per_mol": -33.8, "centre": "Si2", "centre's_charge": 1.92, "centre's_neighbours": [{"atoms": "Si2–O6", "group": "O(Si), which leaves", "length_ang": 1.649, "bond_order": 0.69, "charge": -1.02, "hydrogen_bonds_accepted": 0}, {"atoms": "Si2–O1", "group": "OH", "length_ang": 1.682, "bond_order": 0.68, "charge": -0.86, "hydrogen_bonds_accepted": 1, "angle_from_the_leaving_atom": 118}, {"atoms": "Si2–F3", "group": "F", "length_ang": 1.711, "bond_order": 0.5, "charge": -0.62, "hydrogen_bonds_accepted": 0, "angle_from_the_leaving_atom": 94}, {"atoms": "Si2–O4", "group": "O(Si)", "length_ang": 1.647, "bond_order": 0.7, "charge": -1.02, "hydrogen_bonds_accepted": 0, "angle_from_the_leaving_atom": 119}, {"atoms": "Si2–O16", "group": "OH₂", "length_ang": 1.878, "bond_order": 0.41, "charge": -0.71, "hydrogen_bonds_accepted": 0, "angle_from_the_leaving_atom": 90}]}, {"point": "saddle 2", "what": "Between the two ends of its descents, H33 moves from O16 to O13.", "unstable_mode_per_cm": "326i", "that_mode_mostly_changes": ["O13–H33", "O16–H33"], "free_energy_at_25_C_kJ_per_mol": {"PBE0-D3(BJ)": 52.3, "r²SCAN-D4": 44.6, "LC-ωPBE-D3(BJ)": 53.5, "ωB97M-V in C-PCM": 65.7}, "energy_without_thermal_terms_by_ωB97M-V_kJ_per_mol": -9.7, "centre": "Si2", "centre's_charge": 1.92, "centre's_neighbours": [{"atoms": "Si2–O6", "group": "O(Si), which leaves", "length_ang": 1.756, "bond_order": 0.54, "charge": -1.01, "hydrogen_bonds_accepted": 1}, {"atoms": "Si2–O1", "group": "OH", "length_ang": 1.687, "bond_order": 0.67, "charge": -0.86, "hydrogen_bonds_accepted": 1, "angle_from_the_leaving_atom": 92}, {"atoms": "Si2–F3", "group": "F", "length_ang": 1.704, "bond_order": 0.5, "charge": -0.63, "hydrogen_bonds_accepted": 0, "angle_from_the_leaving_atom": 176}, {"atoms": "Si2–O4", "group": "O(Si)", "length_ang": 1.656, "bond_order": 0.69, "charge": -1.0, "hydrogen_bonds_accepted": 0, "angle_from_the_leaving_atom": 91}, {"atoms": "Si2–O16", "group": "OH₂", "length_ang": 1.726, "bond_order": 0.58, "charge": -0.76, "hydrogen_bonds_accepted": 0, "angle_from_the_leaving_atom": 89}], "other_changing_bonds": [{"atoms": "O13–H33", "length_ang": 1.275, "bond_order": 0.36}, {"atoms": "O16–H33", "length_ang": 1.143, "bond_order": 0.47}]}, {"point": "intermediate 2", "what": "an adduct", "molecules": "Si₃H₈O₄F⁻ + H₃PO₄ + H₃O⁺ + 2 H₂O", "free_energy_at_25_C_kJ_per_mol": {"ωB97M-V": 53.5, "PBE0-D3(BJ)": 48.6, "r²SCAN-D4": 41.3, "LC-ωPBE-D3(BJ)": 49.1, "ωB97M-V in C-PCM": 55.4}, "energy_without_thermal_terms_by_ωB97M-V_kJ_per_mol": -20.1, "centre": "Si2", "centre's_charge": 1.91, "centre's_neighbours": [{"atoms": "Si2–O6", "group": "O(Si), which leaves", "length_ang": 1.785, "bond_order": 0.5, "charge": -0.99, "hydrogen_bonds_accepted": 1}, {"atoms": "Si2–O1", "group": "OH", "length_ang": 1.685, "bond_order": 0.67, "charge": -0.87, "hydrogen_bonds_accepted": 1, "angle_from_the_leaving_atom": 91}, {"atoms": "Si2–F3", "group": "F", "length_ang": 1.716, "bond_order": 0.49, "charge": -0.64, "hydrogen_bonds_accepted": 0, "angle_from_the_leaving_atom": 178}, {"atoms": "Si2–O4", "group": "O(Si)", "length_ang": 1.663, "bond_order": 0.67, "charge": -1.01, "hydrogen_bonds_accepted": 0, "angle_from_the_leaving_atom": 90}, {"atoms": "Si2–O16", "group": "OH", "length_ang": 1.686, "bond_order": 0.66, "charge": -0.85, "hydrogen_bonds_accepted": 1, "angle_from_the_leaving_atom": 89}]}, {"point": "saddle 3", "what": "Between the two ends of its descents, H28 moves from O12 to O6.", "unstable_mode_per_cm": "515i", "that_mode_mostly_changes": ["O12–H28", "O6–H28"], "free_energy_at_25_C_kJ_per_mol": {"ωB97M-V": 55.8, "PBE0-D3(BJ)": 48.9, "r²SCAN-D4": 41.5, "LC-ωPBE-D3(BJ)": 49.8, "ωB97M-V in C-PCM": 59.1}, "energy_without_thermal_terms_by_ωB97M-V_kJ_per_mol": -11.5, "centre": "Si2", "centre's_charge": 1.92, "centre's_neighbours": [{"atoms": "Si2–O6", "group": "OH(Si), which leaves", "length_ang": 1.855, "bond_order": 0.43, "charge": -0.91, "hydrogen_bonds_accepted": 0}, {"atoms": "Si2–O1", "group": "OH", "length_ang": 1.675, "bond_order": 0.69, "charge": -0.87, "hydrogen_bonds_accepted": 1, "angle_from_the_leaving_atom": 90}, {"atoms": "Si2–F3", "group": "F", "length_ang": 1.697, "bond_order": 0.51, "charge": -0.63, "hydrogen_bonds_accepted": 0, "angle_from_the_leaving_atom": 179}, {"atoms": "Si2–O4", "group": "O(Si)", "length_ang": 1.654, "bond_order": 0.67, "charge": -1.01, "hydrogen_bonds_accepted": 0, "angle_from_the_leaving_atom": 87}, {"atoms": "Si2–O16", "group": "OH", "length_ang": 1.671, "bond_order": 0.69, "charge": -0.86, "hydrogen_bonds_accepted": 1, "angle_from_the_leaving_atom": 88}], "other_changing_bonds": [{"atoms": "O6–H28", "length_ang": 1.178, "bond_order": 0.43}, {"atoms": "O12–H28", "length_ang": 1.231, "bond_order": 0.39}]}, {"point": "intermediate 3", "what": "an adduct", "molecules": "Si₃H₉O₄F + H₃PO₄ + 3 H₂O", "free_energy_at_25_C_kJ_per_mol": {"ωB97M-V": 54.8, "PBE0-D3(BJ)": 53.1, "r²SCAN-D4": 47.4, "LC-ωPBE-D3(BJ)": 54.0, "ωB97M-V in C-PCM": 55.0}, "energy_without_thermal_terms_by_ωB97M-V_kJ_per_mol": -19.5, "centre": "Si2", "centre's_charge": 1.93, "centre's_neighbours": [{"atoms": "Si2–O6", "group": "OH(Si), which leaves", "length_ang": 1.992, "bond_order": 0.34, "charge": -0.85, "hydrogen_bonds_accepted": 0}, {"atoms": "Si2–O1", "group": "OH", "length_ang": 1.662, "bond_order": 0.71, "charge": -0.88, "hydrogen_bonds_accepted": 1, "angle_from_the_leaving_atom": 88}, {"atoms": "Si2–F3", "group": "F", "length_ang": 1.669, "bond_order": 0.53, "charge": -0.62, "hydrogen_bonds_accepted": 0, "angle_from_the_leaving_atom": 178}, {"atoms": "Si2–O4", "group": "O(Si)", "length_ang": 1.645, "bond_order": 0.68, "charge": -1.01, "hydrogen_bonds_accepted": 0, "angle_from_the_leaving_atom": 83}, {"atoms": "Si2–O16", "group": "OH", "length_ang": 1.656, "bond_order": 0.72, "charge": -0.87, "hydrogen_bonds_accepted": 1, "angle_from_the_leaving_atom": 89}]}, {"point": "saddle 4", "what": "Between the two ends of its descents, Si2–O6 breaks.", "unstable_mode_per_cm": "123i", "that_mode_mostly_changes": ["Si2–O6"], "free_energy_at_25_C_kJ_per_mol": {"ωB97M-V": 54.6, "PBE0-D3(BJ)": 54.3, "r²SCAN-D4": 48.8, "LC-ωPBE-D3(BJ)": 56.3, "ωB97M-V in C-PCM": 54.7}, "energy_without_thermal_terms_by_ωB97M-V_kJ_per_mol": -17.7, "note": "By ωB97M-V, with the thermal terms, it lies under a neighbouring minimum, and so is no barrier from that side.", "centre": "Si2", "centre's_charge": 1.95, "centre's_neighbours": [{"atoms": "Si2–O6", "group": "OH(Si), which leaves", "length_ang": 2.235, "bond_order": 0.22, "charge": -0.87, "hydrogen_bonds_accepted": 0}, {"atoms": "Si2–O1", "group": "OH", "length_ang": 1.648, "bond_order": 0.73, "charge": -0.88, "hydrogen_bonds_accepted": 1, "angle_from_the_leaving_atom": 83}, {"atoms": "Si2–F3", "group": "F", "length_ang": 1.645, "bond_order": 0.56, "charge": -0.61, "hydrogen_bonds_accepted": 0, "angle_from_the_leaving_atom": 179}, {"atoms": "Si2–O4", "group": "O(Si)", "length_ang": 1.628, "bond_order": 0.71, "charge": -1.01, "hydrogen_bonds_accepted": 0, "angle_from_the_leaving_atom": 80}, {"atoms": "Si2–O16", "group": "OH", "length_ang": 1.641, "bond_order": 0.74, "charge": -0.88, "hydrogen_bonds_accepted": 1, "angle_from_the_leaving_atom": 85}]}, {"point": "the products' complex", "molecules": "Si₂H₅O₃F + H₃PO₄ + SiH₄O + 3 H₂O", "free_energy_at_25_C_kJ_per_mol": {"ωB97M-V": 28.7, "PBE0-D3(BJ)": 22.7, "r²SCAN-D4": 20.9, "LC-ωPBE-D3(BJ)": 26.7, "ωB97M-V in C-PCM": 30.6}, "energy_without_thermal_terms_by_ωB97M-V_kJ_per_mol": -37.0, "centre": "Si2", "centre's_charge": 2.0, "centre's_neighbours": [{"atoms": "Si2–O6", "group": "OH(Si), which leaves", "length_ang": 3.579, "bond_order": 0, "charge": -0.9, "hydrogen_bonds_accepted": 1}, {"atoms": "Si2–O1", "group": "OH", "length_ang": 1.626, "bond_order": 0.76, "charge": -0.91, "hydrogen_bonds_accepted": 1}, {"atoms": "Si2–F3", "group": "F", "length_ang": 1.606, "bond_order": 0.62, "charge": -0.59, "hydrogen_bonds_accepted": 0}, {"atoms": "Si2–O4", "group": "O(Si)", "length_ang": 1.61, "bond_order": 0.74, "charge": -1.02, "hydrogen_bonds_accepted": 0}, {"atoms": "Si2–O16", "group": "OH", "length_ang": 1.619, "bond_order": 0.79, "charge": -0.92, "hydrogen_bonds_accepted": 0}]}], "barrier": {"at_25_C_kJ_per_mol": {"ωB97M-V": 64.5, "PBE0-D3(BJ)": 64.9, "r²SCAN-D4": 59.3, "LC-ωPBE-D3(BJ)": 66.0, "ωB97M-V in C-PCM": 70.5}, "range_over_the_methods_kJ_per_mol": 11.2, "that_range_as_percent_of_ωB97M-V's_barrier": 17, "by_ωB97M-V_it_runs": "from the separate reactants to saddle 1", "its_parts_by_ωB97M-V_kJ_per_mol": {"energy_in_a_vacuum": -55.0, "the_continuum": 43.7, "zero_point_energy": 13.1, "thermal_enthalpy": -4.4, "minus_T_times_entropy": 67.1}, "the_same_rise_by_the_structures'_B3LYP-D4_kJ_per_mol": 59.0}, "rates": [{"celsius": 25, "barrier_by_ωB97M-V_kJ_per_mol": 64.5, "log10_of_the_rate_per_second_with_1_mol_per_L_of_etchant": {"ωB97M-V": 1.5, "PBE0-D3(BJ)": 1.4, "r²SCAN-D4": 2.4, "LC-ωPBE-D3(BJ)": 1.2, "ωB97M-V in C-PCM": 0.4}, "log10_of_the_dilute_rate_constant_from_the_separate_reactants_by_ωB97M-V_L_per_mol_s": 1.5}, {"celsius": 80, "barrier_by_ωB97M-V_kJ_per_mol": 76.8, "log10_of_the_rate_per_second_with_1_mol_per_L_of_etchant": {"ωB97M-V": 1.5, "PBE0-D3(BJ)": 1.5, "r²SCAN-D4": 2.3, "LC-ωPBE-D3(BJ)": 1.3, "ωB97M-V in C-PCM": 0.6}}, {"celsius": 160, "barrier_by_ωB97M-V_kJ_per_mol": 94.7, "log10_of_the_rate_per_second_with_1_mol_per_L_of_etchant": {"ωB97M-V": 1.5, "PBE0-D3(BJ)": 1.5, "r²SCAN-D4": 2.2, "LC-ωPBE-D3(BJ)": 1.3, "ωB97M-V in C-PCM": 0.8}}], "net_reaction": {"about": "That bond's reaction with the neutral reagent, between separate molecules in the continuum with no explicit water, each at 1 mol/L but for water, which is pure. Against eight measured equilibria, ωB97M-V's net reactions are 28 kJ/mol (109%) too favourable for the four in which HF replaces a borate's OH, and 6 (47%) off on average for the rest.", "smiles": "O + O[Si](F)(O[SiH3])O[SiH3] >> O[SiH3] + O[Si](O)(F)O[SiH3]", "free_energy_at_25_C_kJ_per_mol": {"ωB97M-V": 4.1, "PBE0-D3(BJ)": 5.2, "r²SCAN-D4": 3.2, "LC-ωPBE-D3(BJ)": 7.0, "CCSD(T)": 6.6, "ωB97M-V in C-PCM": 4.3}, "energy_without_thermal_terms_by_ωB97M-V_kJ_per_mol": 18.5}, "starts_in_the_search": 10305, "series": ["Si(OSiH₃)–OSiH₃, with OH or F on the centre, in which what changes is the number of F groups on the centre", "Si(OSiH₃)(OH)F–OSiH₃ with each etchant"], "structures_ang": {"the separate cluster": ["O -0.036 1.935 1.683", "Si -0.696 0.693 0.876", "F -2.232 0.541 1.327", "O 0.033 -0.699 1.204", "Si 0.593 -2.206 0.819", "O -0.705 1.048 -0.687", "Si 0.006 1.162 -2.175", "H 0.151 1.854 2.631", "H -0.295 -3.216 1.436", "H 1.966 -2.336 1.355", "H 0.599 -2.362 -0.654", "H 0.377 2.574 -2.418", "H -0.974 0.709 -3.186", "H 1.213 0.304 -2.208"], "the reactants' complex": ["O -0.605 -2.937 0.478", "Si 0.772 -2.673 1.301", "F 1.340 -4.099 1.777", "O 0.457 -1.855 2.644", "Si 0.289 -0.459 3.511", "O 1.920 -2.025 0.385", "Si 2.563 -0.840 -0.568", "O -0.661 -2.778 -2.114", "O -1.472 -0.123 -1.637", "P -1.691 0.275 -0.123", "O -2.378 -0.982 0.513", "O -2.511 1.500 0.050", "O -0.271 0.350 0.542", "O -1.148 3.591 -1.098", "O -0.332 1.760 -2.976", "O 0.833 2.668 0.538", "H -0.565 -2.993 -0.532", "H 1.252 0.559 3.039", "H 0.586 -0.801 4.922", "H -1.099 0.038 3.408", "H 2.820 0.368 0.245", "H 1.652 -0.529 -1.690", "H 3.842 -1.365 -1.098", "H 0.207 -2.817 -2.544", "H -1.000 0.595 -2.199", "H -1.806 2.982 -0.684", "H -1.789 -1.793 0.562", "H 0.193 3.196 0.001", "H 0.176 1.272 0.570", "H -0.557 2.540 -2.412", "H 0.633 1.673 -2.923", "H -0.902 -1.826 -2.106", "H -1.583 4.451 -1.199", "H 0.836 3.078 1.417"], "saddle 1": ["O -0.570 1.632 -1.579", "Si 0.848 0.870 -1.933", "F 1.515 2.041 -2.867", "O 0.867 -0.346 -2.995", "Si 0.540 -1.951 -3.228", "O 1.946 0.820 -0.717", "Si 3.305 -0.073 -0.338", "O -2.462 1.389 0.240", "O 0.728 1.400 3.932", "P 0.162 1.232 2.447", "O 1.118 2.170 1.571", "O -1.245 1.777 2.393", "O 0.365 -0.203 2.049", "O -1.726 -1.921 2.461", "O -2.867 -1.137 0.167", "O -0.115 -0.754 -0.577", "H -0.686 2.498 -2.006", "H 0.853 -2.232 -4.648", "H 1.397 -2.786 -2.358", "H -0.891 -2.234 -2.973", "H 3.856 0.510 0.901", "H 2.927 -1.488 -0.130", "H 4.277 0.032 -1.450", "H -1.750 1.483 -0.464", "H -2.723 0.397 0.229", "H 0.497 2.242 4.361", "H 1.426 1.755 0.733", "H -1.980 1.567 1.159", "H -0.931 -1.337 2.376", "H -1.378 -2.826 2.456", "H -2.548 -1.523 1.031", "H -3.748 -1.503 -0.004", "H -1.074 -0.926 -0.618", "H 0.067 -0.575 0.379"], "intermediate 1": ["O 2.512 -0.011 -0.616", "Si 1.083 -0.090 -1.499", "F 1.588 1.195 -2.508", "O 0.866 -1.119 -2.766", "Si 0.876 -0.993 -4.411", "O -0.222 0.731 -0.913", "Si -0.851 2.240 -1.125", "O -2.208 1.429 2.572", "O 1.485 0.248 4.178", "P 1.163 0.346 2.634", "O 2.545 0.605 1.946", "O 0.319 1.627 2.382", "O 0.520 -0.928 2.198", "O -2.183 -1.211 1.849", "O -1.833 -2.292 -0.665", "O 0.648 -1.542 -0.390", "H 3.143 0.629 -0.982", "H 0.466 -2.312 -4.946", "H -0.083 0.041 -4.867", "H 2.234 -0.665 -4.909", "H -2.071 2.328 -0.290", "H 0.111 3.283 -0.698", "H -1.222 2.463 -2.544", "H -2.633 1.982 1.897", "H -2.371 0.494 2.288", "H 1.783 1.072 4.604", "H 2.568 0.370 0.965", "H -0.712 1.555 2.472", "H -1.216 -1.194 2.054", "H -2.580 -1.795 2.513", "H -2.108 -1.980 0.231", "H -1.988 -3.249 -0.666", "H -0.279 -1.907 -0.575", "H 0.649 -1.351 0.590"], "saddle 2": ["O -1.653 -0.228 -1.012", "Si -1.049 -0.051 0.553", "F -1.403 1.612 0.457", "O -1.969 -0.224 1.919", "Si -2.827 0.762 2.922", "O -0.578 -1.742 0.611", "Si -0.722 -2.792 1.879", "O 1.383 2.905 0.476", "O 1.892 -0.732 -2.812", "P 2.086 -1.626 -1.621", "O 3.295 -2.590 -1.994", "O 0.842 -2.584 -1.415", "O 2.381 -0.934 -0.294", "O -0.121 0.805 -2.898", "O 0.662 3.118 -2.180", "O 0.616 0.380 0.703", "H -1.717 -1.152 -1.299", "H -3.348 -0.088 4.018", "H -3.965 1.389 2.208", "H -1.960 1.821 3.496", "H -2.132 -3.176 2.128", "H 0.035 -4.008 1.491", "H -0.132 -2.240 3.123", "H 0.934 3.520 1.079", "H 2.332 3.028 0.644", "H 0.709 0.182 -2.874", "H 3.539 -3.224 -1.297", "H 0.260 -2.317 -0.633", "H -0.040 3.783 -2.261", "H -0.762 0.455 -2.202", "H 0.911 3.109 -1.225", "H 0.180 1.750 -2.600", "H 1.455 -0.259 0.264", "H 0.866 1.348 0.645"], "intermediate 2": ["O -1.703 0.193 -1.080", "Si -1.118 0.264 0.499", "F -1.255 1.972 0.410", "O -2.160 0.188 1.792", "Si -2.972 1.266 2.731", "O -0.933 -1.512 0.530", "Si -1.442 -2.562 1.698", "O 1.975 2.649 0.088", "O 2.627 -0.969 -2.130", "P 2.130 -1.898 -1.075", "O 3.019 -3.203 -1.145", "O 0.641 -2.327 -1.286", "O 2.264 -1.367 0.387", "O -0.450 1.571 -3.010", "O 1.970 1.500 -2.290", "O 0.535 0.409 0.799", "H -1.813 -0.711 -1.412", "H -3.697 0.484 3.761", "H -3.956 2.042 1.936", "H -2.041 2.204 3.404", "H -2.920 -2.670 1.751", "H -0.889 -3.889 1.325", "H -0.926 -2.199 3.040", "H 1.581 3.537 0.075", "H 2.837 2.753 0.524", "H 0.972 1.544 -2.592", "H 2.755 -3.921 -0.543", "H -0.023 -2.047 -0.544", "H 2.232 0.512 -2.198", "H -0.974 1.108 -2.301", "H 2.027 1.937 -1.385", "H -0.794 2.477 -3.046", "H 1.566 -0.631 0.622", "H 0.936 1.296 0.665"], "saddle 3": ["O -1.657 0.219 -1.069", "Si -1.078 0.336 0.499", "F -1.254 2.023 0.426", "O -2.113 0.176 1.780", "Si -3.015 1.152 2.752", "O -0.879 -1.507 0.547", "Si -1.498 -2.535 1.715", "O 2.018 2.653 0.041", "O 2.547 -1.001 -2.184", "P 2.089 -1.911 -1.083", "O 3.015 -3.201 -1.166", "O 0.619 -2.329 -1.148", "O 2.373 -1.321 0.354", "O -0.444 1.609 -3.039", "O 1.987 1.463 -2.328", "O 0.562 0.452 0.790", "H -1.764 -0.683 -1.405", "H -3.696 0.274 3.732", "H -4.032 1.889 1.963", "H -2.155 2.121 3.474", "H -2.975 -2.572 1.671", "H -0.964 -3.871 1.358", "H -1.021 -2.164 3.064", "H 1.635 3.545 0.013", "H 2.877 2.752 0.482", "H 0.996 1.542 -2.627", "H 2.771 -3.919 -0.556", "H -0.151 -1.944 -0.268", "H 2.216 0.457 -2.233", "H -0.959 1.151 -2.324", "H 2.059 1.906 -1.428", "H -0.771 2.522 -3.057", "H 1.683 -0.620 0.615", "H 0.975 1.332 0.638"], "intermediate 3": ["O -2.152 -0.063 -0.346", "Si -1.244 0.508 0.923", "F -1.847 2.056 0.761", "O -1.738 0.307 2.479", "Si -2.497 1.181 3.657", "O -0.560 -1.347 1.163", "Si -0.547 -2.170 2.638", "O 3.090 1.396 -1.986", "O 0.898 -1.112 -3.000", "P 1.452 -1.772 -1.706", "O 2.512 -2.832 -2.214", "O 0.456 -2.492 -0.861", "O 2.183 -0.681 -0.853", "O -0.838 0.700 -2.752", "O 0.718 2.621 -1.541", "O 0.306 1.003 0.616", "H -2.183 -1.025 -0.457", "H -2.558 0.317 4.857", "H -3.869 1.543 3.231", "H -1.730 2.412 3.964", "H -1.923 -2.456 3.089", "H 0.155 -3.440 2.342", "H 0.209 -1.403 3.647", "H 2.289 1.976 -1.927", "H 3.256 1.272 -2.934", "H 0.175 -0.360 -2.886", "H 3.217 -2.486 -2.791", "H -0.146 -1.821 0.350", "H 0.543 3.568 -1.429", "H -1.403 0.449 -1.989", "H 0.547 2.196 -0.665", "H -0.345 1.496 -2.440", "H 2.593 0.129 -1.356", "H 0.981 0.328 0.420"], "saddle 4": ["O -2.170 0.007 -0.332", "Si -1.289 0.666 0.895", "F -1.854 2.200 0.711", "O -1.746 0.401 2.435", "Si -2.514 1.138 3.699", "O -0.571 -1.434 1.164", "Si -0.530 -2.185 2.655", "O 3.120 1.356 -1.951", "O 0.886 -1.134 -3.011", "P 1.442 -1.794 -1.716", "O 2.573 -2.777 -2.230", "O 0.475 -2.582 -0.907", "O 2.096 -0.679 -0.827", "O -0.837 0.702 -2.785", "O 0.750 2.626 -1.600", "O 0.284 1.024 0.599", "H -2.173 -0.961 -0.384", "H -2.487 0.189 4.834", "H -3.915 1.448 3.328", "H -1.807 2.387 4.066", "H -1.901 -2.421 3.157", "H 0.152 -3.487 2.453", "H 0.239 -1.372 3.622", "H 2.329 1.953 -1.936", "H 3.325 1.214 -2.888", "H 0.170 -0.380 -2.902", "H 3.243 -2.383 -2.817", "H -0.160 -1.909 0.373", "H 0.587 3.578 -1.520", "H -1.412 0.465 -2.027", "H 0.575 2.236 -0.712", "H -0.335 1.494 -2.476", "H 2.555 0.110 -1.319", "H 0.899 0.306 0.351"], "the products' complex": ["O -2.453 1.164 0.243", "Si -1.517 1.987 1.288", "F -2.360 3.273 1.753", "O -1.211 1.107 2.600", "Si -0.143 0.288 3.558", "O -2.344 -1.438 0.664", "Si -3.086 -2.274 1.890", "O 3.063 1.529 -2.375", "O 0.267 -0.819 -1.980", "P 1.023 -0.710 -0.614", "O 2.264 -1.653 -0.771", "O 0.234 -1.080 0.589", "O 1.528 0.779 -0.471", "O -1.603 0.892 -2.374", "O 3.830 -1.104 -2.823", "O -0.198 2.619 0.595", "H -2.550 0.181 0.399", "H 1.244 0.535 3.104", "H -0.457 -1.155 3.521", "H -0.312 0.793 4.941", "H -4.397 -2.730 1.372", "H -2.257 -3.437 2.290", "H -3.307 -1.400 3.069", "H 2.577 1.892 -3.132", "H 3.408 0.657 -2.677", "H -0.472 -0.125 -2.147", "H 2.867 -1.480 -1.559", "H -1.341 -1.391 0.635", "H 4.766 -1.331 -2.699", "H -1.959 1.092 -1.477", "H 3.567 -1.533 -3.654", "H -1.253 1.734 -2.705", "H 2.118 1.126 -1.242", "H 0.460 2.006 0.191"]}, "run_times": ["search by a learned potential (OrbMol-v2) plus a model of solvation (34 atoms): 869 s on 32 vCPUs (Intel Xeon).", "convergence of saddles, with the descents to their ends, by B3LYP-D4 in C-PCM water, in PySCF, 5 runs (34 atoms): 957 to 1,735 s each on 16 vCPUs (AMD EPYC, Intel Xeon).", "relaxation of the lowest candidates by B3LYP-D4 in C-PCM water, in PySCF, 6 runs (34 atoms): 79 to 949 s each on 16 vCPUs (AMD EPYC, Intel Xeon).", "vibrations by B3LYP-D4 in C-PCM water, in PySCF, 10 runs (34 atoms): 1,180 to 1,794 s each on 32 vCPUs (AMD EPYC, Intel Xeon).", "def2-TZVPD single points in PySCF, in four functionals in SMD water, and in ωB97M-V also in C-PCM and a vacuum, 12 runs (34 atoms): 983 to 1,466 s each on 8 vCPUs (AMD EPYC, Intel Xeon).", "search by a learned potential (OrbMol-v2) plus a model of solvation, 4 runs (11 to 20 atoms): 97 to 636 s each on 16 vCPUs (AMD EPYC, Intel Xeon).", "relaxation of the lowest candidates by B3LYP-D4 in C-PCM water, in PySCF, 4 runs (3 to 14 atoms): 17 to 327 s each on 4 vCPUs (AMD EPYC).", "vibrations by B3LYP-D4 in C-PCM water, in PySCF, 3 runs (14 to 20 atoms): 130 to 352 s each on 16 vCPUs (AMD EPYC, Intel Xeon).", "relaxation of the lowest candidates by B3LYP-D4 in C-PCM water, in PySCF, 2 runs (20 atoms): 146 to 182 s each on 8 vCPUs (AMD EPYC).", "def2-TZVPD single points in PySCF, in four functionals in SMD water, and in ωB97M-V also in C-PCM and a vacuum, 6 runs (3 to 20 atoms): 18 to 464 s each on 4 vCPUs (AMD EPYC, Intel Xeon).", "search by a learned potential (OrbMol-v2) plus a model of solvation, 2 runs (3 to 6 atoms): 10 to 18 s each on 4 vCPUs (AMD EPYC).", "vibrations by B3LYP-D4 in C-PCM water, in PySCF, 3 runs (3 to 11 atoms): 7 to 245 s each on 4 vCPUs (AMD EPYC)."]}